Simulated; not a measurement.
{"series": "A film of polar (Pca2₁) Hf₀.₅Zr₀.₅O₂ (111), 6 cation planes thick, at the polar bulk's lattice, between two like electrodes", "what_changes": "both electrodes", "about": "These values are gathered from the members' own records, and the series may have further members that aren't given here. A pair of members is compared in the methods that have both. The methods disagree on it if two put it in opposite orders, each by more than any stated margin, and it's otherwise too close to tell if one is within that margin. Signs are counted likewise. A percentage is null where the mean size is within the margin. Agreement between methods doesn't show that they're right.", "quantities": [{"quantity": "the electron barrier at the top electrode, with the polarisation pointing towards it, with HSE06's band edges, in eV", "methods_and_checks": ["Each is a shorted, periodic stack at 0 K, relaxed in r²SCAN+rVV10 in VASP from one domain, with interfaces that the learned potential PET-MAD proposed. The other methods are single points on that structure. The electrodes are strained onto the film, by amounts and in cells that can differ between members. An alloy is one ordered arrangement. A stack with an electrode of pure Fe, Co or Ni has collinear spin, and any other has no spin, even if it's magnetic. A barrier is the distance from the Fermi level to the film's band edge, extrapolated to its outermost cations along the straight line of the electrostatic potential at its middle's atoms, whose slope is the field. In a polar (001) fluorite that line is fitted with a tail from each face, which falls to 31% a plane, so its field is the one that the middle would have without the faces' distortions. The values with HSE06's edges are r²SCAN+rVV10's, moved by HSE06's shift of the edge in the film's bulk, so for one bulk their changes are r²SCAN+rVV10's own. These ideal interfaces miss our marks against measured ones, which are rough, oxidised and full of defects. Our 52 barriers with HSE06's edges are a mean of 0.6 eV (28%) off, counting three that we couldn't calculate as wholly wrong, and their changes between electrodes 0.47 eV (94%), with 71% of signs right. In GaN the Fermi level always came out too near the valence band, by up to 1.2 eV. In our own tests, HSE06 in the whole stack differed from its edges alone by a mean of 0.15 eV, and by up to 0.7 (25%). An electrode twice as thick moved two stacks' barriers by up to 0.07 eV (3%), and Quantum ESPRESSO matched VASP's PBEsol barriers to a mean of 0.01 eV (under 1%). Faces of nearly the same energy can have very different barriers, and the search can miss a lower one. Between HfO₂, Hf₀.₅Zr₀.₅O₂ and ZrO₂ on one electrode, beyond the usual shift between those films, 30% of the barriers differed by over 0.25 eV (14% of their mean), and the worst by 2.5 eV, which can reverse the change on switching. So such a difference may come from the face that was found, and not from the film or electrode."], "members": [{"member": "Ag(111)", "note": "Its cell has 45 Å², with an electrode strained by up to 7%. It has doubts on a distorted electrode.", "HSE06's edges on r²SCAN+rVV10's line-up": 1.39}, {"member": "Al(111)", "note": "Its cell has 45 Å², with an electrode strained by up to 4%.", "HSE06's edges on r²SCAN+rVV10's line-up": 1.5}, {"member": "Au(111)", "note": "Its cell has 45 Å², with an electrode strained by up to 7%. It has doubts on a distorted electrode.", "HSE06's edges on r²SCAN+rVV10's line-up": 2.58}, {"member": "Co(0001)", "note": "Its cell has 45 Å², with an electrode strained by up to 4%.", "HSE06's edges on r²SCAN+rVV10's line-up": 1.96}, {"member": "Cr(111)", "note": "Its cell has 45 Å², with an electrode strained by up to 6%. It has doubts on spin.", "HSE06's edges on r²SCAN+rVV10's line-up": 1.91}, {"member": "Cu(111)", "note": "Its cell has 45 Å², with an electrode strained by up to 6%.", "HSE06's edges on r²SCAN+rVV10's line-up": 1.97}, {"member": "Ir(111)", "note": "Its cell has 45 Å², with an electrode strained by up to 2%.", "HSE06's edges on r²SCAN+rVV10's line-up": 2.7}, {"member": "Mo(111)", "note": "Its cell has 45 Å², with an electrode strained by up to 7%.", "HSE06's edges on r²SCAN+rVV10's line-up": 1.63}, {"member": "Mo-ended MoN(0001)", "note": "Its cell has 45 Å², with an electrode strained by up to 5%."}, {"member": "N-ended MoN(0001)", "note": "Its cell has 45 Å², with an electrode strained by up to 5%. It has doubts on a distorted electrode.", "HSE06's edges on r²SCAN+rVV10's line-up": 3.23}, {"member": "N-ended VN(111)", "note": "Its cell has 45 Å², with an electrode strained by up to 7%. It has doubts on a distorted electrode."}, {"member": "N-ended WN(0001)", "note": "Its cell has 45 Å², with an electrode strained by up to 5%. It has doubts on a distorted electrode and the k-mesh.", "HSE06's edges on r²SCAN+rVV10's line-up": 2.83}, {"member": "Ni(111)", "note": "Its cell has 45 Å², with an electrode strained by up to 3%.", "HSE06's edges on r²SCAN+rVV10's line-up": 2.08}, {"member": "Pd(111)", "note": "Its cell has 45 Å², with an electrode strained by up to 2%.", "HSE06's edges on r²SCAN+rVV10's line-up": 2.6}, {"member": "Pt(111)", "note": "Its cell has 45 Å², with an electrode strained by up to 3%. It has doubts on a distorted electrode.", "HSE06's edges on r²SCAN+rVV10's line-up": 2.83}, {"member": "Re(0001)", "note": "Its cell has 45 Å², with an electrode strained by up to 2%.", "HSE06's edges on r²SCAN+rVV10's line-up": 2.22}, {"member": "Rh(111)", "note": "Its cell has 45 Å², with an electrode strained by up to 3%.", "HSE06's edges on r²SCAN+rVV10's line-up": 2.58}, {"member": "Ru(0001)", "note": "Its cell has 45 Å², with an electrode strained by up to 3%.", "HSE06's edges on r²SCAN+rVV10's line-up": 2.45}, {"member": "Si-ended CoSi₂(111)", "note": "Its cell has 45 Å², with an electrode strained by up to 5%.", "HSE06's edges on r²SCAN+rVV10's line-up": 1.91}, {"member": "Ti(0001)", "note": "Its cell has 45 Å², with an electrode strained by up to 8%. It has doubts on a distorted electrode.", "HSE06's edges on r²SCAN+rVV10's line-up": 1.56}, {"member": "V(111)", "note": "Its cell has 45 Å², with an electrode strained by up to 2%. It has doubts on a distorted electrode and spin.", "HSE06's edges on r²SCAN+rVV10's line-up": 1.59}, {"member": "V-ended VN(111)", "note": "Its cell has 45 Å², with an electrode strained by up to 7%. It has doubts on a distorted electrode.", "HSE06's edges on r²SCAN+rVV10's line-up": 1.39}, {"member": "W-ended WN(0001)", "note": "Its cell has 45 Å², with an electrode strained by up to 5%.", "HSE06's edges on r²SCAN+rVV10's line-up": 2.41}]}, {"quantity": "the electron barrier at the top electrode, with the polarisation pointing towards it, in eV", "methods_and_checks": ["Each is a shorted, periodic stack at 0 K, relaxed in r²SCAN+rVV10 in VASP from one domain, with interfaces that the learned potential PET-MAD proposed. The other methods are single points on that structure. The electrodes are strained onto the film, by amounts and in cells that can differ between members. An alloy is one ordered arrangement. A stack with an electrode of pure Fe, Co or Ni has collinear spin, and any other has no spin, even if it's magnetic. A barrier is the distance from the Fermi level to the film's band edge, extrapolated to its outermost cations along the straight line of the electrostatic potential at its middle's atoms, whose slope is the field. In a polar (001) fluorite that line is fitted with a tail from each face, which falls to 31% a plane, so its field is the one that the middle would have without the faces' distortions. These ideal interfaces miss our marks against measured ones, which are rough, oxidised and full of defects. Our 52 barriers with HSE06's edges are a mean of 0.6 eV (28%) off, counting three that we couldn't calculate as wholly wrong, and their changes between electrodes 0.47 eV (94%), with 71% of signs right. In GaN the Fermi level always came out too near the valence band, by up to 1.2 eV. In our own tests, HSE06 in the whole stack differed from its edges alone by a mean of 0.15 eV, and by up to 0.7 (25%). An electrode twice as thick moved two stacks' barriers by up to 0.07 eV (3%), and Quantum ESPRESSO matched VASP's PBEsol barriers to a mean of 0.01 eV (under 1%). Faces of nearly the same energy can have very different barriers, and the search can miss a lower one. Between HfO₂, Hf₀.₅Zr₀.₅O₂ and ZrO₂ on one electrode, beyond the usual shift between those films, 30% of the barriers differed by over 0.25 eV (14% of their mean), and the worst by 2.5 eV, which can reverse the change on switching. So such a difference may come from the face that was found, and not from the film or electrode."], "members": [{"member": "Ag(111)", "note": "Its cell has 45 Å², with an electrode strained by up to 7%. It has doubts on a distorted electrode.", "r²SCAN+rVV10": 0.97, "PBEsol": 0.83, "LDA": 0.78, "RPBE": 0.84, "TASK": 1.13}, {"member": "Al(111)", "note": "Its cell has 45 Å², with an electrode strained by up to 4%.", "r²SCAN+rVV10": 1.08, "PBEsol": 0.88, "LDA": 0.82, "RPBE": 0.95, "TASK": 1.37}, {"member": "Au(111)", "note": "Its cell has 45 Å², with an electrode strained by up to 7%. It has doubts on a distorted electrode.", "r²SCAN+rVV10": 2.16, "PBEsol": 1.91, "LDA": 1.85, "RPBE": 1.95, "TASK": 2.56}, {"member": "Co(0001)", "note": "Its cell has 45 Å², with an electrode strained by up to 4%.", "r²SCAN+rVV10": 1.54, "PBEsol": 1.37, "LDA": 1.34}, {"member": "Cr(111)", "note": "Its cell has 45 Å², with an electrode strained by up to 6%. It has doubts on spin.", "r²SCAN+rVV10": 1.48, "PBEsol": 1.26, "LDA": 1.2, "RPBE": 1.32}, {"member": "Cu(111)", "note": "Its cell has 45 Å², with an electrode strained by up to 6%.", "r²SCAN+rVV10": 1.55, "PBEsol": 1.32, "LDA": 1.26, "RPBE": 1.37}, {"member": "Ir(111)", "note": "Its cell has 45 Å², with an electrode strained by up to 2%.", "r²SCAN+rVV10": 2.28, "PBEsol": 1.97, "LDA": 1.91, "RPBE": 2.04, "TASK": 2.71}, {"member": "Mo(111)", "note": "Its cell has 45 Å², with an electrode strained by up to 7%.", "r²SCAN+rVV10": 1.2, "PBEsol": 0.99, "LDA": 0.92, "RPBE": 1.05, "TASK": 1.49}, {"member": "Mo-ended MoN(0001)", "note": "Its cell has 45 Å², with an electrode strained by up to 5%.", "r²SCAN+rVV10": 1.15, "PBEsol": 0.97, "LDA": 0.92, "RPBE": 1.03, "TASK": 1.43}, {"member": "N-ended MoN(0001)", "note": "Its cell has 45 Å², with an electrode strained by up to 5%. It has doubts on a distorted electrode.", "r²SCAN+rVV10": 2.81, "PBEsol": 2.42, "LDA": 2.39, "RPBE": 2.49, "TASK": 3.3}, {"member": "N-ended VN(111)", "note": "Its cell has 45 Å², with an electrode strained by up to 7%. It has doubts on a distorted electrode.", "PBEsol": 1.29, "LDA": 1.25, "RPBE": 1.34}, {"member": "N-ended WN(0001)", "note": "Its cell has 45 Å², with an electrode strained by up to 5%. It has doubts on a distorted electrode and the k-mesh.", "r²SCAN+rVV10": 2.41, "PBEsol": 2.05, "LDA": 2.03, "RPBE": 2.12, "TASK": 2.9}, {"member": "Ni(111)", "note": "Its cell has 45 Å², with an electrode strained by up to 3%.", "r²SCAN+rVV10": 1.66, "PBEsol": 1.5, "LDA": 1.47, "RPBE": 1.54}, {"member": "Pd(111)", "note": "Its cell has 45 Å², with an electrode strained by up to 2%.", "PBEsol": 1.92, "LDA": 1.87, "RPBE": 1.97, "TASK": 2.59}, {"member": "Pt(111)", "note": "Its cell has 45 Å², with an electrode strained by up to 3%. It has doubts on a distorted electrode.", "r²SCAN+rVV10": 2.41, "PBEsol": 2.1, "LDA": 2.05, "RPBE": 2.17, "TASK": 2.86}, {"member": "Re(0001)", "note": "Its cell has 45 Å², with an electrode strained by up to 2%.", "r²SCAN+rVV10": 1.8, "PBEsol": 1.55, "LDA": 1.49, "RPBE": 1.61, "TASK": 2.13}, {"member": "Rh(111)", "note": "Its cell has 45 Å², with an electrode strained by up to 3%.", "r²SCAN+rVV10": 2.16, "PBEsol": 1.88, "LDA": 1.82, "RPBE": 1.94, "TASK": 2.56}, {"member": "Ru(0001)", "note": "Its cell has 45 Å², with an electrode strained by up to 3%.", "r²SCAN+rVV10": 2.02, "PBEsol": 1.74, "LDA": 1.68, "RPBE": 1.81, "TASK": 2.4}, {"member": "Si-ended CoSi₂(111)", "note": "Its cell has 45 Å², with an electrode strained by up to 5%.", "r²SCAN+rVV10": 1.49, "PBEsol": 1.28, "LDA": 1.21, "RPBE": 1.34}, {"member": "Ti(0001)", "note": "Its cell has 45 Å², with an electrode strained by up to 8%. It has doubts on a distorted electrode.", "r²SCAN+rVV10": 1.14, "PBEsol": 0.95, "LDA": 0.91, "RPBE": 1.01, "TASK": 1.41}, {"member": "V(111)", "note": "Its cell has 45 Å², with an electrode strained by up to 2%. It has doubts on a distorted electrode and spin.", "r²SCAN+rVV10": 1.16, "PBEsol": 0.98, "LDA": 0.93, "RPBE": 1.03}, {"member": "V-ended VN(111)", "note": "Its cell has 45 Å², with an electrode strained by up to 7%. It has doubts on a distorted electrode.", "r²SCAN+rVV10": 0.97, "PBEsol": 0.81, "LDA": 0.78, "RPBE": 0.87}, {"member": "W-ended WN(0001)", "note": "Its cell has 45 Å², with an electrode strained by up to 5%.", "r²SCAN+rVV10": 1.99, "PBEsol": 1.71, "LDA": 1.66, "RPBE": 1.78, "TASK": 2.36}]}, {"quantity": "the electron barrier at the top electrode, with the polarisation pointing away from it, with HSE06's band edges, in eV", "methods_and_checks": ["Each is a shorted, periodic stack at 0 K, relaxed in r²SCAN+rVV10 in VASP from one domain, with interfaces that the learned potential PET-MAD proposed. The other methods are single points on that structure. The electrodes are strained onto the film, by amounts and in cells that can differ between members. An alloy is one ordered arrangement. A stack with an electrode of pure Fe, Co or Ni has collinear spin, and any other has no spin, even if it's magnetic. A barrier is the distance from the Fermi level to the film's band edge, extrapolated to its outermost cations along the straight line of the electrostatic potential at its middle's atoms, whose slope is the field. In a polar (001) fluorite that line is fitted with a tail from each face, which falls to 31% a plane, so its field is the one that the middle would have without the faces' distortions. The values with HSE06's edges are r²SCAN+rVV10's, moved by HSE06's shift of the edge in the film's bulk, so for one bulk their changes are r²SCAN+rVV10's own. These ideal interfaces miss our marks against measured ones, which are rough, oxidised and full of defects. Our 52 barriers with HSE06's edges are a mean of 0.6 eV (28%) off, counting three that we couldn't calculate as wholly wrong, and their changes between electrodes 0.47 eV (94%), with 71% of signs right. In GaN the Fermi level always came out too near the valence band, by up to 1.2 eV. In our own tests, HSE06 in the whole stack differed from its edges alone by a mean of 0.15 eV, and by up to 0.7 (25%). An electrode twice as thick moved two stacks' barriers by up to 0.07 eV (3%), and Quantum ESPRESSO matched VASP's PBEsol barriers to a mean of 0.01 eV (under 1%). Faces of nearly the same energy can have very different barriers, and the search can miss a lower one. Between HfO₂, Hf₀.₅Zr₀.₅O₂ and ZrO₂ on one electrode, beyond the usual shift between those films, 30% of the barriers differed by over 0.25 eV (14% of their mean), and the worst by 2.5 eV, which can reverse the change on switching. So such a difference may come from the face that was found, and not from the film or electrode."], "members": [{"member": "Ag(111)", "note": "Its cell has 45 Å², with an electrode strained by up to 7%. It has doubts on a distorted electrode.", "HSE06's edges on r²SCAN+rVV10's line-up": 2.07}, {"member": "Al(111)", "note": "Its cell has 45 Å², with an electrode strained by up to 4%.", "HSE06's edges on r²SCAN+rVV10's line-up": 1.43}, {"member": "Au(111)", "note": "Its cell has 45 Å², with an electrode strained by up to 7%. It has doubts on a distorted electrode.", "HSE06's edges on r²SCAN+rVV10's line-up": 2.94}, {"member": "Co(0001)", "note": "Its cell has 45 Å², with an electrode strained by up to 4%.", "HSE06's edges on r²SCAN+rVV10's line-up": 1.97}, {"member": "Cr(111)", "note": "Its cell has 45 Å², with an electrode strained by up to 6%. It has doubts on spin.", "HSE06's edges on r²SCAN+rVV10's line-up": 1.49}, {"member": "Cu(111)", "note": "Its cell has 45 Å², with an electrode strained by up to 6%.", "HSE06's edges on r²SCAN+rVV10's line-up": 2.09}, {"member": "Ir(111)", "note": "Its cell has 45 Å², with an electrode strained by up to 2%.", "HSE06's edges on r²SCAN+rVV10's line-up": 2.56}, {"member": "Mo(111)", "note": "Its cell has 45 Å², with an electrode strained by up to 7%.", "HSE06's edges on r²SCAN+rVV10's line-up": 1.31}, {"member": "Mo-ended MoN(0001)", "note": "Its cell has 45 Å², with an electrode strained by up to 5%.", "HSE06's edges on r²SCAN+rVV10's line-up": 1.84}, {"member": "N-ended MoN(0001)", "note": "Its cell has 45 Å², with an electrode strained by up to 5%. It has doubts on a distorted electrode.", "HSE06's edges on r²SCAN+rVV10's line-up": 3.52}, {"member": "N-ended VN(111)", "note": "Its cell has 45 Å², with an electrode strained by up to 7%. It has doubts on a distorted electrode.", "HSE06's edges on r²SCAN+rVV10's line-up": 2.08}, {"member": "N-ended WN(0001)", "note": "Its cell has 45 Å², with an electrode strained by up to 5%. It has doubts on a distorted electrode and the k-mesh.", "HSE06's edges on r²SCAN+rVV10's line-up": 2.25}, {"member": "Ni(111)", "note": "Its cell has 45 Å², with an electrode strained by up to 3%.", "HSE06's edges on r²SCAN+rVV10's line-up": 1.98}, {"member": "Pd(111)", "note": "Its cell has 45 Å², with an electrode strained by up to 2%.", "HSE06's edges on r²SCAN+rVV10's line-up": 2.78}, {"member": "Pt(111)", "note": "Its cell has 45 Å², with an electrode strained by up to 3%. It has doubts on a distorted electrode.", "HSE06's edges on r²SCAN+rVV10's line-up": 2.82}, {"member": "Re(0001)", "note": "Its cell has 45 Å², with an electrode strained by up to 2%.", "HSE06's edges on r²SCAN+rVV10's line-up": 2.07}, {"member": "Rh(111)", "note": "Its cell has 45 Å², with an electrode strained by up to 3%.", "HSE06's edges on r²SCAN+rVV10's line-up": 2.48}, {"member": "Ru(0001)", "note": "Its cell has 45 Å², with an electrode strained by up to 3%.", "HSE06's edges on r²SCAN+rVV10's line-up": 2.24}, {"member": "Si-ended CoSi₂(111)", "note": "Its cell has 45 Å², with an electrode strained by up to 5%.", "HSE06's edges on r²SCAN+rVV10's line-up": 1.91}, {"member": "Ti(0001)", "note": "Its cell has 45 Å², with an electrode strained by up to 8%. It has doubts on a distorted electrode.", "HSE06's edges on r²SCAN+rVV10's line-up": 1.43}, {"member": "V(111)", "note": "Its cell has 45 Å², with an electrode strained by up to 2%. It has doubts on a distorted electrode and spin.", "HSE06's edges on r²SCAN+rVV10's line-up": 1.39}, {"member": "V-ended VN(111)", "note": "Its cell has 45 Å², with an electrode strained by up to 7%. It has doubts on a distorted electrode.", "HSE06's edges on r²SCAN+rVV10's line-up": 1.49}, {"member": "W-ended WN(0001)", "note": "Its cell has 45 Å², with an electrode strained by up to 5%.", "HSE06's edges on r²SCAN+rVV10's line-up": 1.78}]}, {"quantity": "the electron barrier at the top electrode, with the polarisation pointing away from it, in eV", "methods_and_checks": ["Each is a shorted, periodic stack at 0 K, relaxed in r²SCAN+rVV10 in VASP from one domain, with interfaces that the learned potential PET-MAD proposed. The other methods are single points on that structure. The electrodes are strained onto the film, by amounts and in cells that can differ between members. An alloy is one ordered arrangement. A stack with an electrode of pure Fe, Co or Ni has collinear spin, and any other has no spin, even if it's magnetic. A barrier is the distance from the Fermi level to the film's band edge, extrapolated to its outermost cations along the straight line of the electrostatic potential at its middle's atoms, whose slope is the field. In a polar (001) fluorite that line is fitted with a tail from each face, which falls to 31% a plane, so its field is the one that the middle would have without the faces' distortions. These ideal interfaces miss our marks against measured ones, which are rough, oxidised and full of defects. Our 52 barriers with HSE06's edges are a mean of 0.6 eV (28%) off, counting three that we couldn't calculate as wholly wrong, and their changes between electrodes 0.47 eV (94%), with 71% of signs right. In GaN the Fermi level always came out too near the valence band, by up to 1.2 eV. In our own tests, HSE06 in the whole stack differed from its edges alone by a mean of 0.15 eV, and by up to 0.7 (25%). An electrode twice as thick moved two stacks' barriers by up to 0.07 eV (3%), and Quantum ESPRESSO matched VASP's PBEsol barriers to a mean of 0.01 eV (under 1%). Faces of nearly the same energy can have very different barriers, and the search can miss a lower one. Between HfO₂, Hf₀.₅Zr₀.₅O₂ and ZrO₂ on one electrode, beyond the usual shift between those films, 30% of the barriers differed by over 0.25 eV (14% of their mean), and the worst by 2.5 eV, which can reverse the change on switching. So such a difference may come from the face that was found, and not from the film or electrode."], "members": [{"member": "Ag(111)", "note": "Its cell has 45 Å², with an electrode strained by up to 7%. It has doubts on a distorted electrode.", "r²SCAN+rVV10": 1.65, "PBEsol": 1.48, "LDA": 1.43, "RPBE": 1.48, "TASK": 1.9}, {"member": "Al(111)", "note": "Its cell has 45 Å², with an electrode strained by up to 4%.", "PBEsol": 0.8, "LDA": 0.73, "RPBE": 0.87, "TASK": 1.26}, {"member": "Au(111)", "note": "Its cell has 45 Å², with an electrode strained by up to 7%. It has doubts on a distorted electrode.", "r²SCAN+rVV10": 2.52, "PBEsol": 2.25, "LDA": 2.19, "RPBE": 2.29, "TASK": 3.0}, {"member": "Co(0001)", "note": "Its cell has 45 Å², with an electrode strained by up to 4%.", "r²SCAN+rVV10": 1.55, "PBEsol": 1.38, "LDA": 1.36, "RPBE": 1.45}, {"member": "Cr(111)", "note": "Its cell has 45 Å², with an electrode strained by up to 6%. It has doubts on spin.", "r²SCAN+rVV10": 1.07, "PBEsol": 0.9, "LDA": 0.85, "RPBE": 0.94}, {"member": "Cu(111)", "note": "Its cell has 45 Å², with an electrode strained by up to 6%.", "r²SCAN+rVV10": 1.66, "LDA": 1.39, "RPBE": 1.49}, {"member": "Ir(111)", "note": "Its cell has 45 Å², with an electrode strained by up to 2%.", "r²SCAN+rVV10": 2.14, "PBEsol": 1.84, "LDA": 1.78, "RPBE": 1.9, "TASK": 2.57}, {"member": "Mo(111)", "note": "Its cell has 45 Å², with an electrode strained by up to 7%.", "r²SCAN+rVV10": 0.89, "PBEsol": 0.74, "LDA": 0.69, "RPBE": 0.79, "TASK": 1.12}, {"member": "Mo-ended MoN(0001)", "note": "Its cell has 45 Å², with an electrode strained by up to 5%.", "r²SCAN+rVV10": 1.42, "PBEsol": 1.2, "LDA": 1.16, "RPBE": 1.28, "TASK": 1.74}, {"member": "N-ended MoN(0001)", "note": "Its cell has 45 Å², with an electrode strained by up to 5%. It has doubts on a distorted electrode.", "r²SCAN+rVV10": 3.09, "PBEsol": 2.64, "LDA": 2.6, "RPBE": 2.72, "TASK": 3.62}, {"member": "N-ended VN(111)", "note": "Its cell has 45 Å², with an electrode strained by up to 7%. It has doubts on a distorted electrode.", "r²SCAN+rVV10": 1.66, "PBEsol": 1.4, "LDA": 1.36, "RPBE": 1.45}, {"member": "N-ended WN(0001)", "note": "Its cell has 45 Å², with an electrode strained by up to 5%. It has doubts on a distorted electrode and the k-mesh.", "r²SCAN+rVV10": 1.82, "PBEsol": 1.5, "LDA": 1.47, "RPBE": 1.55, "TASK": 2.27}, {"member": "Ni(111)", "note": "Its cell has 45 Å², with an electrode strained by up to 3%.", "r²SCAN+rVV10": 1.56, "PBEsol": 1.46, "RPBE": 1.48}, {"member": "Pd(111)", "note": "Its cell has 45 Å², with an electrode strained by up to 2%.", "r²SCAN+rVV10": 2.35, "PBEsol": 2.08, "LDA": 2.03, "RPBE": 2.13, "TASK": 2.77}, {"member": "Pt(111)", "note": "Its cell has 45 Å², with an electrode strained by up to 3%. It has doubts on a distorted electrode.", "r²SCAN+rVV10": 2.4, "PBEsol": 2.09, "LDA": 2.04, "RPBE": 2.15, "TASK": 2.86}, {"member": "Re(0001)", "note": "Its cell has 45 Å², with an electrode strained by up to 2%.", "r²SCAN+rVV10": 1.64, "PBEsol": 1.4, "LDA": 1.35, "RPBE": 1.47, "TASK": 1.98}, {"member": "Rh(111)", "note": "Its cell has 45 Å², with an electrode strained by up to 3%.", "r²SCAN+rVV10": 2.06, "PBEsol": 1.79, "LDA": 1.74, "RPBE": 1.85, "TASK": 2.45}, {"member": "Ru(0001)", "note": "Its cell has 45 Å², with an electrode strained by up to 3%.", "r²SCAN+rVV10": 1.82, "PBEsol": 1.56, "LDA": 1.5, "RPBE": 1.62}, {"member": "Si-ended CoSi₂(111)", "note": "Its cell has 45 Å², with an electrode strained by up to 5%.", "r²SCAN+rVV10": 1.48, "PBEsol": 1.24, "LDA": 1.16, "RPBE": 1.31}, {"member": "Ti(0001)", "note": "Its cell has 45 Å², with an electrode strained by up to 8%. It has doubts on a distorted electrode.", "PBEsol": 0.85, "LDA": 0.81, "RPBE": 0.9, "TASK": 1.23}, {"member": "V(111)", "note": "Its cell has 45 Å², with an electrode strained by up to 2%. It has doubts on a distorted electrode and spin.", "r²SCAN+rVV10": 0.97, "PBEsol": 0.81, "LDA": 0.77, "RPBE": 0.85}, {"member": "V-ended VN(111)", "note": "Its cell has 45 Å², with an electrode strained by up to 7%. It has doubts on a distorted electrode.", "r²SCAN+rVV10": 1.07, "PBEsol": 0.91, "LDA": 0.88, "RPBE": 0.96}, {"member": "W-ended WN(0001)", "note": "Its cell has 45 Å², with an electrode strained by up to 5%.", "r²SCAN+rVV10": 1.36, "PBEsol": 1.14, "LDA": 1.09, "RPBE": 1.2, "TASK": 1.69}]}, {"quantity": "the upward polarisation in the film's middle, as a share of the bulk's at the same strain, after relaxing from the upward state", "methods_and_checks": ["Each is a shorted, periodic stack at 0 K, relaxed in r²SCAN+rVV10 in VASP from one domain, with interfaces that the learned potential PET-MAD proposed. The other methods are single points on that structure. The electrodes are strained onto the film, by amounts and in cells that can differ between members. An alloy is one ordered arrangement. A stack with an electrode of pure Fe, Co or Ni has collinear spin, and any other has no spin, even if it's magnetic. The barriers' changes on switching also miss our mark. Eight are a mean of 0.7 eV (130%) from measured ones, which is worse than guessing no change. SrRuO₃'s screening length on BaTiO₃ is 2.1 and 3.4 times two measured ones. An electrode twice as thick moved two stacks' changes by 0.05 eV (14 and 10%). Faces of nearly the same energy can have very different barriers, and the search can miss a lower one. Between HfO₂, Hf₀.₅Zr₀.₅O₂ and ZrO₂ on one electrode, beyond the usual shift between those films, 30% of the barriers differed by over 0.25 eV (14% of their mean), and the worst by 2.5 eV, which can reverse the change on switching. So such a difference may come from the face that was found, and not from the film or electrode."], "members": [{"member": "Ag(111)", "note": "Its cell has 45 Å², with an electrode strained by up to 7%. It has doubts on a distorted electrode.", "r²SCAN+rVV10": 0.77}, {"member": "Al(111)", "note": "Its cell has 45 Å², with an electrode strained by up to 4%.", "r²SCAN+rVV10": 1.01}, {"member": "Au(111)", "note": "Its cell has 45 Å², with an electrode strained by up to 7%. It has doubts on a distorted electrode.", "r²SCAN+rVV10": 0.88}, {"member": "Co(0001)", "note": "Its cell has 45 Å², with an electrode strained by up to 4%.", "r²SCAN+rVV10": 0.99}, {"member": "Cr(111)", "note": "Its cell has 45 Å², with an electrode strained by up to 6%. It has doubts on spin.", "r²SCAN+rVV10": 1.19}, {"member": "Cu(111)", "note": "Its cell has 45 Å², with an electrode strained by up to 6%.", "r²SCAN+rVV10": 0.95}, {"member": "Ir(111)", "note": "Its cell has 45 Å², with an electrode strained by up to 2%.", "r²SCAN+rVV10": 1.06}, {"member": "Mo(111)", "note": "Its cell has 45 Å², with an electrode strained by up to 7%.", "r²SCAN+rVV10": 1.14}, {"member": "Mo-ended MoN(0001)", "note": "Its cell has 45 Å², with an electrode strained by up to 5%.", "r²SCAN+rVV10": 0.89}, {"member": "N-ended MoN(0001)", "note": "Its cell has 45 Å², with an electrode strained by up to 5%. It has doubts on a distorted electrode.", "r²SCAN+rVV10": 0.84}, {"member": "N-ended VN(111)", "note": "Its cell has 45 Å², with an electrode strained by up to 7%. It has doubts on a distorted electrode.", "r²SCAN+rVV10": 0.92}, {"member": "N-ended WN(0001)", "note": "Its cell has 45 Å², with an electrode strained by up to 5%. It has doubts on a distorted electrode and the k-mesh.", "r²SCAN+rVV10": 1.17}, {"member": "Ni(111)", "note": "Its cell has 45 Å², with an electrode strained by up to 3%.", "r²SCAN+rVV10": 1.03}, {"member": "Pd(111)", "note": "Its cell has 45 Å², with an electrode strained by up to 2%.", "r²SCAN+rVV10": 0.94}, {"member": "Pt(111)", "note": "Its cell has 45 Å², with an electrode strained by up to 3%. It has doubts on a distorted electrode."}, {"member": "Re(0001)", "note": "Its cell has 45 Å², with an electrode strained by up to 2%.", "r²SCAN+rVV10": 1.07}, {"member": "Rh(111)", "note": "Its cell has 45 Å², with an electrode strained by up to 3%.", "r²SCAN+rVV10": 1.05}, {"member": "Ru(0001)", "note": "Its cell has 45 Å², with an electrode strained by up to 3%.", "r²SCAN+rVV10": 1.09}, {"member": "Si-ended CoSi₂(111)", "note": "Its cell has 45 Å², with an electrode strained by up to 5%.", "r²SCAN+rVV10": 1.02}, {"member": "Ti(0001)", "note": "Its cell has 45 Å², with an electrode strained by up to 8%. It has doubts on a distorted electrode.", "r²SCAN+rVV10": 1.06}, {"member": "V(111)", "note": "Its cell has 45 Å², with an electrode strained by up to 2%. It has doubts on a distorted electrode and spin.", "r²SCAN+rVV10": 1.05}, {"member": "V-ended VN(111)", "note": "Its cell has 45 Å², with an electrode strained by up to 7%. It has doubts on a distorted electrode.", "r²SCAN+rVV10": 1.01}, {"member": "W-ended WN(0001)", "note": "Its cell has 45 Å², with an electrode strained by up to 5%.", "r²SCAN+rVV10": 1.22}]}, {"quantity": "the top electrode's electron barrier with the polarisation pointing away from it, less that with it pointing towards it, in eV", "methods_and_checks": ["Each is a shorted, periodic stack at 0 K, relaxed in r²SCAN+rVV10 in VASP from one domain, with interfaces that the learned potential PET-MAD proposed. The other methods are single points on that structure. The electrodes are strained onto the film, by amounts and in cells that can differ between members. An alloy is one ordered arrangement. A stack with an electrode of pure Fe, Co or Ni has collinear spin, and any other has no spin, even if it's magnetic. A barrier is the distance from the Fermi level to the film's band edge, extrapolated to its outermost cations along the straight line of the electrostatic potential at its middle's atoms, whose slope is the field. In a polar (001) fluorite that line is fitted with a tail from each face, which falls to 31% a plane, so its field is the one that the middle would have without the faces' distortions. A cubic electrode on a perovskite starts from one registry in both polarities, and otherwise each polarity has its own lowest interfaces. A change in their bonding can outweigh the imperfect screening, and reverse the sign. The barriers' changes on switching also miss our mark. Eight are a mean of 0.7 eV (130%) from measured ones, which is worse than guessing no change. SrRuO₃'s screening length on BaTiO₃ is 2.1 and 3.4 times two measured ones. An electrode twice as thick moved two stacks' changes by 0.05 eV (14 and 10%). Faces of nearly the same energy can have very different barriers, and the search can miss a lower one. Between HfO₂, Hf₀.₅Zr₀.₅O₂ and ZrO₂ on one electrode, beyond the usual shift between those films, 30% of the barriers differed by over 0.25 eV (14% of their mean), and the worst by 2.5 eV, which can reverse the change on switching. So such a difference may come from the face that was found, and not from the film or electrode."], "members": [{"member": "Ag(111)", "note": "Its cell has 45 Å², with an electrode strained by up to 7%. It has doubts on a distorted electrode.", "r²SCAN+rVV10": 0.68, "PBEsol": 0.65, "LDA": 0.65, "RPBE": 0.64, "TASK": 0.77}, {"member": "Al(111)", "note": "Its cell has 45 Å², with an electrode strained by up to 4%.", "r²SCAN+rVV10": -0.07, "PBEsol": -0.08, "LDA": -0.1, "RPBE": -0.08, "TASK": -0.11}, {"member": "Au(111)", "note": "Its cell has 45 Å², with an electrode strained by up to 7%. It has doubts on a distorted electrode.", "r²SCAN+rVV10": 0.36, "PBEsol": 0.33, "LDA": 0.33, "RPBE": 0.34, "TASK": 0.44}, {"member": "Co(0001)", "note": "Its cell has 45 Å², with an electrode strained by up to 4%.", "r²SCAN+rVV10": 0.01, "PBEsol": 0.01, "LDA": 0.02, "RPBE": 0.01}, {"member": "Cr(111)", "note": "Its cell has 45 Å², with an electrode strained by up to 6%. It has doubts on spin.", "r²SCAN+rVV10": -0.42, "PBEsol": -0.36, "LDA": -0.35, "RPBE": -0.38}, {"member": "Cu(111)", "note": "Its cell has 45 Å², with an electrode strained by up to 6%.", "r²SCAN+rVV10": 0.11, "PBEsol": 0.12, "LDA": 0.13, "RPBE": 0.11}, {"member": "Ir(111)", "note": "Its cell has 45 Å², with an electrode strained by up to 2%.", "r²SCAN+rVV10": -0.14, "PBEsol": -0.13, "LDA": -0.12, "RPBE": -0.14, "TASK": -0.14}, {"member": "Mo(111)", "note": "Its cell has 45 Å², with an electrode strained by up to 7%.", "r²SCAN+rVV10": -0.31, "PBEsol": -0.25, "RPBE": -0.26, "TASK": -0.37}, {"member": "Mo-ended MoN(0001)", "note": "Its cell has 45 Å², with an electrode strained by up to 5%.", "r²SCAN+rVV10": 0.26, "PBEsol": 0.24, "LDA": 0.24, "RPBE": 0.25, "TASK": 0.3}, {"member": "N-ended MoN(0001)", "note": "Its cell has 45 Å², with an electrode strained by up to 5%. It has doubts on a distorted electrode."}, {"member": "N-ended VN(111)", "note": "Its cell has 45 Å², with an electrode strained by up to 7%. It has doubts on a distorted electrode.", "r²SCAN+rVV10": 0.15, "PBEsol": 0.11, "LDA": 0.11, "RPBE": 0.12}, {"member": "N-ended WN(0001)", "note": "Its cell has 45 Å², with an electrode strained by up to 5%. It has doubts on a distorted electrode and the k-mesh."}, {"member": "Ni(111)", "note": "Its cell has 45 Å², with an electrode strained by up to 3%.", "r²SCAN+rVV10": -0.1, "PBEsol": -0.05, "LDA": -0.03, "RPBE": -0.07}, {"member": "Pd(111)", "note": "Its cell has 45 Å², with an electrode strained by up to 2%.", "r²SCAN+rVV10": 0.17, "PBEsol": 0.16, "LDA": 0.16, "RPBE": 0.16, "TASK": 0.18}, {"member": "Pt(111)", "note": "Its cell has 45 Å², with an electrode strained by up to 3%. It has doubts on a distorted electrode.", "r²SCAN+rVV10": -0.01, "PBEsol": -0.01, "LDA": -0.01, "RPBE": -0.01, "TASK": 0.01}, {"member": "Re(0001)", "note": "Its cell has 45 Å², with an electrode strained by up to 2%.", "r²SCAN+rVV10": -0.15, "PBEsol": -0.14, "LDA": -0.14, "RPBE": -0.15, "TASK": -0.14}, {"member": "Rh(111)", "note": "Its cell has 45 Å², with an electrode strained by up to 3%.", "r²SCAN+rVV10": -0.1, "PBEsol": -0.09, "LDA": -0.08, "RPBE": -0.09, "TASK": -0.1}, {"member": "Ru(0001)", "note": "Its cell has 45 Å², with an electrode strained by up to 3%.", "PBEsol": -0.19, "LDA": -0.18, "RPBE": -0.19}, {"member": "Si-ended CoSi₂(111)", "note": "Its cell has 45 Å², with an electrode strained by up to 5%.", "r²SCAN+rVV10": 0.0, "PBEsol": -0.04, "LDA": -0.05, "RPBE": -0.03}, {"member": "Ti(0001)", "note": "Its cell has 45 Å², with an electrode strained by up to 8%. It has doubts on a distorted electrode.", "r²SCAN+rVV10": -0.14, "PBEsol": -0.1, "LDA": -0.1, "RPBE": -0.11, "TASK": -0.17}, {"member": "V(111)", "note": "Its cell has 45 Å², with an electrode strained by up to 2%. It has doubts on a distorted electrode and spin.", "r²SCAN+rVV10": -0.19, "PBEsol": -0.17, "LDA": -0.16, "RPBE": -0.18}, {"member": "V-ended VN(111)", "note": "Its cell has 45 Å², with an electrode strained by up to 7%. It has doubts on a distorted electrode.", "r²SCAN+rVV10": 0.1, "PBEsol": 0.09, "LDA": 0.1, "RPBE": 0.09}, {"member": "W-ended WN(0001)", "note": "Its cell has 45 Å², with an electrode strained by up to 5%.", "PBEsol": -0.57, "LDA": -0.57, "RPBE": -0.58, "TASK": -0.67}]}, {"quantity": "the top electrode's effective screening length, in Å", "methods_and_checks": ["Each is a shorted, periodic stack at 0 K, relaxed in r²SCAN+rVV10 in VASP from one domain, with interfaces that the learned potential PET-MAD proposed. The other methods are single points on that structure. The electrodes are strained onto the film, by amounts and in cells that can differ between members. An alloy is one ordered arrangement. A stack with an electrode of pure Fe, Co or Ni has collinear spin, and any other has no spin, even if it's magnetic. A barrier is the distance from the Fermi level to the film's band edge, extrapolated to its outermost cations along the straight line of the electrostatic potential at its middle's atoms, whose slope is the field. In a polar (001) fluorite that line is fitted with a tail from each face, which falls to 31% a plane, so its field is the one that the middle would have without the faces' distortions. The effective screening length is ε₀ times the barrier's change on switching, over the displacement field's. A cubic electrode on a perovskite starts from one registry in both polarities, and otherwise each polarity has its own lowest interfaces. A change in their bonding can outweigh the imperfect screening, and reverse the sign. The barriers' changes on switching also miss our mark. Eight are a mean of 0.7 eV (130%) from measured ones, which is worse than guessing no change. SrRuO₃'s screening length on BaTiO₃ is 2.1 and 3.4 times two measured ones. An electrode twice as thick moved two stacks' changes by 0.05 eV (14 and 10%). Faces of nearly the same energy can have very different barriers, and the search can miss a lower one. Between HfO₂, Hf₀.₅Zr₀.₅O₂ and ZrO₂ on one electrode, beyond the usual shift between those films, 30% of the barriers differed by over 0.25 eV (14% of their mean), and the worst by 2.5 eV, which can reverse the change on switching. So such a difference may come from the face that was found, and not from the film or electrode."], "members": [{"member": "Ag(111)", "note": "Its cell has 45 Å², with an electrode strained by up to 7%. It has doubts on a distorted electrode.", "r²SCAN+rVV10": 0.135}, {"member": "Al(111)", "note": "Its cell has 45 Å², with an electrode strained by up to 4%.", "r²SCAN+rVV10": -0.01}, {"member": "Au(111)", "note": "Its cell has 45 Å², with an electrode strained by up to 7%. It has doubts on a distorted electrode.", "r²SCAN+rVV10": 0.06}, {"member": "Co(0001)", "note": "Its cell has 45 Å², with an electrode strained by up to 4%.", "r²SCAN+rVV10": 0.002}, {"member": "Cr(111)", "note": "Its cell has 45 Å², with an electrode strained by up to 6%. It has doubts on spin.", "r²SCAN+rVV10": -0.047}, {"member": "Cu(111)", "note": "Its cell has 45 Å², with an electrode strained by up to 6%.", "r²SCAN+rVV10": 0.017}, {"member": "Ir(111)", "note": "Its cell has 45 Å², with an electrode strained by up to 2%.", "r²SCAN+rVV10": -0.018}, {"member": "Mo(111)", "note": "Its cell has 45 Å², with an electrode strained by up to 7%.", "r²SCAN+rVV10": -0.037}, {"member": "Mo-ended MoN(0001)", "note": "Its cell has 45 Å², with an electrode strained by up to 5%.", "r²SCAN+rVV10": 0.042}, {"member": "N-ended MoN(0001)", "note": "Its cell has 45 Å², with an electrode strained by up to 5%. It has doubts on a distorted electrode."}, {"member": "N-ended VN(111)", "note": "Its cell has 45 Å², with an electrode strained by up to 7%. It has doubts on a distorted electrode.", "r²SCAN+rVV10": 0.023}, {"member": "N-ended WN(0001)", "note": "Its cell has 45 Å², with an electrode strained by up to 5%. It has doubts on a distorted electrode and the k-mesh."}, {"member": "Ni(111)", "note": "Its cell has 45 Å², with an electrode strained by up to 3%.", "r²SCAN+rVV10": -0.014}, {"member": "Pd(111)", "note": "Its cell has 45 Å², with an electrode strained by up to 2%.", "r²SCAN+rVV10": 0.026}, {"member": "Pt(111)", "note": "Its cell has 45 Å², with an electrode strained by up to 3%. It has doubts on a distorted electrode.", "r²SCAN+rVV10": -0.002}, {"member": "Re(0001)", "note": "Its cell has 45 Å², with an electrode strained by up to 2%.", "r²SCAN+rVV10": -0.02}, {"member": "Rh(111)", "note": "Its cell has 45 Å², with an electrode strained by up to 3%.", "r²SCAN+rVV10": -0.013}, {"member": "Ru(0001)", "note": "Its cell has 45 Å², with an electrode strained by up to 3%.", "r²SCAN+rVV10": -0.026}, {"member": "Si-ended CoSi₂(111)", "note": "Its cell has 45 Å², with an electrode strained by up to 5%.", "r²SCAN+rVV10": -0.001}, {"member": "Ti(0001)", "note": "Its cell has 45 Å², with an electrode strained by up to 8%. It has doubts on a distorted electrode.", "r²SCAN+rVV10": -0.018}, {"member": "V(111)", "note": "Its cell has 45 Å², with an electrode strained by up to 2%. It has doubts on a distorted electrode and spin.", "r²SCAN+rVV10": -0.025}, {"member": "V-ended VN(111)", "note": "Its cell has 45 Å², with an electrode strained by up to 7%. It has doubts on a distorted electrode.", "r²SCAN+rVV10": 0.014}, {"member": "W-ended WN(0001)", "note": "Its cell has 45 Å², with an electrode strained by up to 5%.", "r²SCAN+rVV10": -0.068}]}, {"quantity": "the field along the polarisation, in MV/cm", "methods_and_checks": ["Each is a shorted, periodic stack at 0 K, relaxed in r²SCAN+rVV10 in VASP from one domain, with interfaces that the learned potential PET-MAD proposed. The other methods are single points on that structure. The electrodes are strained onto the film, by amounts and in cells that can differ between members. An alloy is one ordered arrangement. A stack with an electrode of pure Fe, Co or Ni has collinear spin, and any other has no spin, even if it's magnetic. A barrier is the distance from the Fermi level to the film's band edge, extrapolated to its outermost cations along the straight line of the electrostatic potential at its middle's atoms, whose slope is the field. In a polar (001) fluorite that line is fitted with a tail from each face, which falls to 31% a plane, so its field is the one that the middle would have without the faces' distortions. A cubic electrode on a perovskite starts from one registry in both polarities, and otherwise each polarity has its own lowest interfaces. A change in their bonding can outweigh the imperfect screening, and reverse the sign. The barriers' changes on switching also miss our mark. Eight are a mean of 0.7 eV (130%) from measured ones, which is worse than guessing no change. SrRuO₃'s screening length on BaTiO₃ is 2.1 and 3.4 times two measured ones. An electrode twice as thick moved two stacks' changes by 0.05 eV (14 and 10%). Faces of nearly the same energy can have very different barriers, and the search can miss a lower one. Between HfO₂, Hf₀.₅Zr₀.₅O₂ and ZrO₂ on one electrode, beyond the usual shift between those films, 30% of the barriers differed by over 0.25 eV (14% of their mean), and the worst by 2.5 eV, which can reverse the change on switching. So such a difference may come from the face that was found, and not from the film or electrode."], "members": [{"member": "Ag(111)", "note": "Its cell has 45 Å², with an electrode strained by up to 7%. It has doubts on a distorted electrode.", "r²SCAN+rVV10": -4.6, "PBEsol": -4.41, "LDA": -4.41, "RPBE": -4.34, "TASK": -5.21}, {"member": "Al(111)", "note": "Its cell has 45 Å², with an electrode strained by up to 4%.", "r²SCAN+rVV10": 0.51, "LDA": 0.67, "RPBE": 0.53, "TASK": 0.78}, {"member": "Au(111)", "note": "Its cell has 45 Å², with an electrode strained by up to 7%. It has doubts on a distorted electrode.", "r²SCAN+rVV10": -2.46, "PBEsol": -2.25, "LDA": -2.26, "RPBE": -2.31, "TASK": -2.96}, {"member": "Co(0001)", "note": "Its cell has 45 Å², with an electrode strained by up to 4%.", "r²SCAN+rVV10": -0.1, "PBEsol": -0.06, "LDA": -0.14, "RPBE": -0.05}, {"member": "Cr(111)", "note": "Its cell has 45 Å², with an electrode strained by up to 6%. It has doubts on spin.", "r²SCAN+rVV10": 2.84, "PBEsol": 2.44, "LDA": 2.36, "RPBE": 2.58}, {"member": "Cu(111)", "note": "Its cell has 45 Å², with an electrode strained by up to 6%.", "r²SCAN+rVV10": -0.77, "PBEsol": -0.84, "LDA": -0.91, "RPBE": -0.75}, {"member": "Ir(111)", "note": "Its cell has 45 Å², with an electrode strained by up to 2%.", "r²SCAN+rVV10": 0.96, "PBEsol": 0.87, "LDA": 0.85, "RPBE": 0.93, "TASK": 0.96}, {"member": "Mo(111)", "note": "Its cell has 45 Å², with an electrode strained by up to 7%.", "r²SCAN+rVV10": 2.12, "PBEsol": 1.68, "LDA": 1.59, "RPBE": 1.79, "TASK": 2.48}, {"member": "Mo-ended MoN(0001)", "note": "Its cell has 45 Å², with an electrode strained by up to 5%.", "r²SCAN+rVV10": -1.78, "PBEsol": -1.6, "LDA": -1.59, "RPBE": -1.68, "TASK": -2.04}, {"member": "N-ended MoN(0001)", "note": "Its cell has 45 Å², with an electrode strained by up to 5%. It has doubts on a distorted electrode."}, {"member": "N-ended VN(111)", "note": "Its cell has 45 Å², with an electrode strained by up to 7%. It has doubts on a distorted electrode.", "r²SCAN+rVV10": -1.02, "PBEsol": -0.76, "LDA": -0.74, "RPBE": -0.78}, {"member": "N-ended WN(0001)", "note": "Its cell has 45 Å², with an electrode strained by up to 5%. It has doubts on a distorted electrode and the k-mesh."}, {"member": "Ni(111)", "note": "Its cell has 45 Å², with an electrode strained by up to 3%.", "r²SCAN+rVV10": 0.71, "PBEsol": 0.31, "LDA": 0.18, "RPBE": 0.45}, {"member": "Pd(111)", "note": "Its cell has 45 Å², with an electrode strained by up to 2%.", "r²SCAN+rVV10": -1.17, "PBEsol": -1.07, "LDA": -1.11, "RPBE": -1.08, "TASK": -1.25}, {"member": "Pt(111)", "note": "Its cell has 45 Å², with an electrode strained by up to 3%. It has doubts on a distorted electrode.", "r²SCAN+rVV10": 0.08, "PBEsol": 0.08, "LDA": 0.05, "RPBE": 0.1, "TASK": -0.04}, {"member": "Re(0001)", "note": "Its cell has 45 Å², with an electrode strained by up to 2%.", "r²SCAN+rVV10": 1.05, "PBEsol": 0.97, "LDA": 0.92, "TASK": 0.98}, {"member": "Rh(111)", "note": "Its cell has 45 Å², with an electrode strained by up to 3%.", "r²SCAN+rVV10": 0.68, "PBEsol": 0.61, "LDA": 0.57, "RPBE": 0.61, "TASK": 0.7}, {"member": "Ru(0001)", "note": "Its cell has 45 Å², with an electrode strained by up to 3%.", "r²SCAN+rVV10": 1.41, "PBEsol": 1.27, "LDA": 1.24, "RPBE": 1.26, "TASK": 1.5}, {"member": "Si-ended CoSi₂(111)", "note": "Its cell has 45 Å², with an electrode strained by up to 5%.", "r²SCAN+rVV10": 0.03, "PBEsol": 0.25, "LDA": 0.34, "RPBE": 0.19}, {"member": "Ti(0001)", "note": "Its cell has 45 Å², with an electrode strained by up to 8%. It has doubts on a distorted electrode.", "r²SCAN+rVV10": 0.93, "PBEsol": 0.7, "LDA": 0.67, "RPBE": 0.73, "TASK": 1.16}, {"member": "V(111)", "note": "Its cell has 45 Å², with an electrode strained by up to 2%. It has doubts on a distorted electrode and spin.", "r²SCAN+rVV10": 1.3, "PBEsol": 1.13, "LDA": 1.1, "RPBE": 1.19}, {"member": "V-ended VN(111)", "note": "Its cell has 45 Å², with an electrode strained by up to 7%. It has doubts on a distorted electrode.", "r²SCAN+rVV10": -0.67, "LDA": -0.67, "RPBE": -0.62}, {"member": "W-ended WN(0001)", "note": "Its cell has 45 Å², with an electrode strained by up to 5%.", "r²SCAN+rVV10": 4.27, "PBEsol": 3.87, "RPBE": 3.91, "TASK": 4.56}]}]}